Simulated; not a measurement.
{"formula": "NaHg", "space_group": "Cmcm", "property": "orbital make-up of the electronic states", "method": {"name": "r²SCAN, with Löwdin's projections of the states", "program": "our DFT code", "known_error": "In our tests on 61 crystals, our DFT code and VASP agreed within 0.05 eV on a centre and 1 point on a share nine times in ten, but another choice of orbitals often changes a share by 10 to 60% of itself, and typically moves a centre by 0.1 eV, or by 0.3 for an early metal's d and 0.7 for a metal's p."}, "notes": ["Our DFT code projects the states on free atoms' orbitals, made orthogonal by Löwdin's method, and our own script averages over energy, so counts and shares are approximate.", "A shell's centre is the mean energy of the middle 80% of its filled states, over all its element's atoms, and its marks are the means around their 10% and 90% points. Its count includes its share of the bonds, so a formally empty shell has one too.", "Energies are from the Fermi level, and states are counted down to −17 eV. A shell may have gaps between its marks, so its centre is a mean and needn't be a level. Weight in a distant band can pull a mark far out, and the centre too.", "Densities of states are of both spins, and are converged to about 5%, except beside narrow peaks and in dips. Those at the Fermi level are averaged over about 0.1 eV, so beside a steep edge they take in its tail.", "These states are calculated without spin–orbit coupling, which would split Hg 5d."], "caution": "Some of these results are doubtful; see the notes after them.", "values": {"filled_shells": {"Hg 5d": {"electrons_per_atom": 10.0, "centre_eV": -7.62, "lower_mark_eV": -8.1, "upper_mark_eV": -7.1}}, "states_at_the_fermi_level_per_eV_per_atom": 0.35, "mean_states_per_eV_per_atom_in_ranges_from_the_fermi_level": {"−1.5 to 0 eV": 0.29, "−0.3 to 0 eV": 0.31, "0 to 0.3 eV": 0.4, "0 to 1.5 eV": 0.41}, "shares_at_the_fermi_level_percent": {"Hg 5d": 1, "the rest": 99}, "states_at_the_fermi_level_per_eV_per_atom_of_its_element": {"Hg 5d": 0.005}}, "structure": {"cell": {"a": 7.171, "b": 10.772, "c": 5.203}, "sites": [["Na", "4c", 0, 0.1259, 0.25], ["Na", "4c", 0, 0.6819, 0.25], ["Hg", "8g", 0.2096, 0.4119, 0.25]], "relaxed_in": "r²SCAN", "starting_structure": "a measured one from the Crystallography Open Database"}, "ground_state": {"method": "r²SCAN", "program": "our DFT code", "energy_above_hull_meV_per_atom": 0, "magnetic_order": "none"}, "notes_on_the_results": {"notes": ["Within 1.5 eV of the Fermi level the density of states, per eV and atom and averaged over about 0.1 eV, is highest (0.44) at +0.80 eV. Within 1.5 eV of the Fermi level it is lowest (0.19) at the lower end of that range.", "The rest of the states lies in shells that aren't named, such as most elements' outer s, or in no orbital, as between the atoms. At the Fermi level it is so large that the named shells are a poor description. Most metals' empty p shells aren't projected on, so their neighbours' counts and shares take in part of that weight."]}, "run_times": {"this_property": ["Our DFT code, r²SCAN single point with density of states (8 atoms, 252 k-points, 1,573-point k-mesh for the density of states): 18 s on 16 vCPUs (AMD EPYC)."]}}